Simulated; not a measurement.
{"formula": "Cu3SbSe3", "space_group": "Pnma", "property": "point defect", "of": {"defect": "Sb on Cu's site", "site": ["Cu", "4c", 0.209, 0.25, 0.0532]}, "method": {"name": "r²SCAN supercell at one k-point, searched from several starting structures in PBEsol, corrected for its size, and set against HSE06's band edges", "program": "VASP 6.6.1, with our DFT code for the band edges and the permittivity, and pydefect 0.10.1 for the correction"}, "notes": ["The remaining notes are on the crystal's structure and ground state.", "r²SCAN puts Cu's and Ag's filled d levels too high, so such a compound's gap is typically 0.6 to 1.1 eV too narrow, and can close."], "caution": "Some of these results are doubtful; see the notes after them.", "values": {"host_band_gap_eV": 1.32, "stable_charges": [2, 0, -1, -2], "further_charges_may_be_stable": true, "transition_levels": [{"charges": "+2/0", "above_valence_band_eV": 0.55, "below_conduction_band_eV": 0.77}, {"charges": "0/-1", "above_valence_band_eV": 0.99, "below_conduction_band_eV": 0.33}, {"charges": "-1/-2", "above_valence_band_eV": 1.29, "below_conduction_band_eV": 0.03}], "formation_energy_with_fermi_level_at_valence_band_top_eV": {"+2": 0.62, "+1": 1.21, "0": 1.71, "-1": 2.7, "-2": 3.99, "-3": 5.35, "-4": 6.89}, "formation_energy_with_fermi_level_in_mid_gap_eV": 1.71, "growth_for_these_energies": {"favours_the_defect": "most", "chemical_potentials_from_elements_at_0_K_eV": {"Sb": -0.05, "Cu": 0.0}, "in_equilibrium_with": ["the phases into which the crystal would decompose, in its place", "elemental Cu", "solid Cu₃Se₂ from the Materials Project", "solid CuSbSe₂ from the Materials Project"]}, "unpaired_electrons": {"+2": 0, "0": 0, "-1": 1, "-2": 0}, "capture_of_a_carrier": {"charge_before": 2, "captures": "electron", "zero_phonon_line_eV": 0.72, "relaxation_energy_eV": 0.2, "mean_phonon_energy_meV": 13, "huang_rhys_factor": 15.6, "classical_barrier_to_nonradiative_capture_eV": 0.34, "emission_peak_if_radiative_eV": 0.52, "emission_width_at_300_K_eV": 0.24}}, "structure": {"cell": {"a": 8.017, "b": 10.604, "c": 6.829}, "sites": [["Cu", "4c", 0.209, 0.25, 0.0532], ["Cu", "8d", 0.1034, 0.0508, 0.2269], ["Sb", "4c", 0.2472, 0.25, 0.6165], ["Se", "4c", 0.0089, 0.25, 0.3555], ["Se", "8d", 0.1576, 0.0598, 0.8449]], "relaxed_in": "r²SCAN", "starting_structure": "a measured one from the Crystallography Open Database"}, "ground_state": {"method": "r²SCAN", "program": "our DFT code", "energy_above_hull_meV_per_atom": 31, "magnetic_order": "none"}, "notes_on_the_results": {"notes": ["Charges from +4 to −4 were calculated, in a supercell of 56 atoms whose images lie 10.5 Å apart. There, at one mean-value k-point, away from Γ, VASP relaxed 37 defect structures with PBEsol, and then, with r²SCAN, the best at each charge that the defect held. A relaxation stops, often at its first step in the second functional, once it is predicted to gain under 4 meV more in the first or 8 meV in the second, and that gain is counted. One that runs out of steps may have up to 50 meV left. The size correction (after Kumagai and Oba) uses a static permittivity of 12.2 to 18.9 by axis. Of two sites it is on the one that is lowest at a charge of +4, by 0.33 eV in PBEsol. Its other charges were started only there, and on another site its levels may differ.", "Aligned by the mean electrostatic potential, HSE06's valence-band top lies 0.57 eV below r²SCAN's, and its conduction-band bottom 0.02 eV above r²SCAN's, whose gap is 0.73 eV with the supercell's settings. These values leave out spin–orbit coupling, which narrows the ground state's gap by 0.03 eV. Unless it is said below, a deep level stays put while those edges move, so its depth changes by that edge's shift.", "The level (+2/0) takes more than one electron at once, but there the charge +1 lies 0.05 eV higher, so near that a negative U isn't shown.", "At a charge of +2, it has 4 Se at 2.69 to 3.17 Å and 2 Cu at 2.81 to 2.90 Å, where Cu had 4 Se at 2.48 to 2.61 Å, 2 Cu at 2.57 Å and 1 Sb at 3.00 Å (of which 1 Sb is now 3.76 Å away), and 3 Cu atoms have moved 0.7 to 0.8 Å off their sites. At a charge of 0, it has 1 Se at 2.58 Å, 2 Cu at 2.70 Å and 1 Sb at 2.91 Å, where Cu had 4 Se at 2.48 to 2.61 Å, 2 Cu at 2.57 Å and 1 Sb at 3.00 Å (of which 3 Se are now 3.16 to 3.23 Å away), and lies 1.0 Å off the site, and one Se atom has moved 1.1 Å away from the defect's site. At a charge of −1, with one unpaired electron and 46% of the atoms' spin on one Sb and two Cu, it has 1 Se at 2.62 Å, 3 Cu at 2.70 to 2.81 Å and 1 Sb at 2.96 Å, where Cu had 4 Se at 2.48 to 2.61 Å, 2 Cu at 2.57 Å and 1 Sb at 3.00 Å (of which 3 Se are now 3.27 to 3.46 Å away), and lies 1.3 Å off the site, and one Se atom has moved 1.3 Å away from the defect's site. At a charge of −2, it has 2 Se at 2.61 to 2.93 Å, 1 Cu at 2.85 Å and 1 Sb at 2.90 Å, where Cu had 4 Se at 2.48 to 2.61 Å, 2 Cu at 2.57 Å and 1 Sb at 3.00 Å (of which 1 Cu is now 3.37 Å away and 2 Se are now 3.21 to 3.44 Å away), and lies 0.9 Å off the site, and one Sb atom has moved 1.0 Å away from the defect's site.", "At a charge of −4 it or the atoms near it can rearrange, but the best such structure that was found misses being stable by 0.27 eV where it comes nearest: it has 3 Se at 2.77 to 3.33 Å, 2 Sb at 2.78 to 3.00 Å and 1 Cu at 2.83 Å, where Cu had 4 Se at 2.48 to 2.61 Å, 2 Cu at 2.57 Å and 1 Sb at 3.00 Å (of which 1 Cu is now 3.47 Å away and 1 Se is now 3.52 Å away), and lies 0.9 Å off the site, and 2 Sb atoms have moved 0.9 Å off their sites.", "These energies put the crystal 31 meV per atom above its competing phases of other formulas, so it is taken as level with them, which narrows the chemical potentials' range or fixes them.", "At a charge of +2 the defect can capture an electron from the conduction-band bottom, which frees 0.72 eV. The atoms then move, by 4.6 amu^½ Å in mass-weighted distance, and give 0.20 eV to phonons, so the emission peaks at 0.52 eV. Of that relaxation, 0.05 eV is the correction for the cell's size, mostly for the ions' polarisation beyond it. The motion and its forces are only those within the cell. By the forces that set off that motion, the phonons' mean energy is 13 meV, and so the Huang–Rhys factor is 16. That makes the band 0.12 eV wide at half its height in the cold, and 0.24 eV at 300 K. The two states' parabolas cross 0.34 eV up, which is the classical barrier to capture without light. Any error in HSE06's gap passes into these energies. This capture is at the level (+2/+1), 0.59 eV above the valence-band top and 0.72 eV below the conduction-band bottom. That isn't among the levels above, since the state at a charge of +1 misses being stable by 0.05 eV where it comes nearest. In that state, with one unpaired electron and 37% of the atoms' spin on one Sb and one Se, it has 2 Cu at 2.62 to 2.87 Å and 4 Se at 2.68 to 3.11 Å, where Cu had 4 Se at 2.48 to 2.61 Å, 2 Cu at 2.57 Å and 1 Sb at 3.00 Å (of which 1 Sb is now 3.87 Å away), and lies 0.4 Å off the site, and 3 Cu atoms have moved 0.7 to 0.9 Å off their sites. Stiff modes rule the phonons' mean energy, so the Huang–Rhys factor is a lower bound. In our tests in GaN, this method's emission peaks were 0.15 to 0.9 eV too low.", "At a charge of −4 at least one starting structure didn't settle, or rearranged the whole cell, and is left out. That near the conduction-band bottom, and at so high a charge, (−1/−2) may not lie in the gap at all, given the error of the correction for the cell's size.", "At a charge of −3, where it isn't stable, the last carriers may be the band's own, which only so small a cell holds near the defect. The level (+2/0) lies inside r²SCAN's own valence band, and would leave the gap if it moved with that edge to HSE06's. Only the nearest neighbours are listed, so longer bonds may be left out."], "on_the_method": {"known_error": "This sort of defect wasn't checked systematically, but donors' levels deeper than 0.1 eV were 0.4 eV from measured ones on average, and anion vacancies' 0.6 eV; formation energies were 0.5 eV off for Schottky and Frenkel pairs, nearly all in halides, and a like calculation of neutral oxygen vacancies was 0.8 eV off."}}, "run_times": {"this_property": ["Our DFT code, HSE06 single point with band energies (28 atoms, 36 k-points, bands at 4 k-points): 9.9 min on 32 vCPUs (AMD EPYC).", "Our DFT code, r²SCAN single point with band energies (28 atoms, 54 k-points, bands at 4 k-points): 16 s on 16 vCPUs (AMD EPYC).", "Our DFT code, r²SCAN DFPT Γ-point phonons, permittivity and Born charges with their ground state (28 atoms, 54 k-points, further k-points of its own for the field's response): 7.7 min on 16 vCPUs (AMD EPYC).", "pydefect, finite-size charge corrections, 40 runs: 2 to 4 s each on 4 vCPUs, summing to 93 s.", "Its runs, timed or not, include those on the perfect crystal, and any on an element, but not those behind its hull of competing phases."]}}